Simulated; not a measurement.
{"formula": "Pt4AuIn", "space_group": "P2_1/m", "property": "Mössbauer parameters", "of": {"nucleus": "197Au"}, "method": {"name": "r²SCAN", "program": "dft", "known_error": "Those of linear gold(I) were 11 to 38% too small, and those of square-planar gold(III) up to 1.9 mm/s off, most of all where the measured one is near zero."}, "notes": ["Spin–orbit coupling is left out, which can move the gradients at and beside Pt, Au and In. In our tests it moved some heavy elements' by next to nothing, and Bi's in Bi₂Se₃ by over half.", "Where the asymmetry is near 1, the signs and Vzz's axis say little."], "structure": {"cell": {"a": 4.867, "b": 5.711, "c": 7.027, "beta": 92.22}, "sites": [["Pt", "2a", 0, 0, 0], ["Pt", "2e", 0.4972, 0.25, 0.9995], ["Pt", "4f", 0.3256, 0.0006, 0.6725], ["Au", "2e", 0.8233, 0.25, 0.6635], ["In", "2e", 0.179, 0.25, 0.3342]], "relaxed_in": "r²SCAN", "starting_structure": "a calculated one from the Alexandria database"}, "values": {"sites": {"Au": {"isomer_shift_mm_per_s": null, "quadrupole_splitting_mm_per_s": 1.16, "Vzz_1e21_V_per_m2": 9.53, "asymmetry": 0.97}}}, "ground_state": {"method": "r²SCAN", "program": "dft", "energy_above_hull_meV_per_atom": 51, "magnetic_order": "none"}, "notes_on_the_results": {"notes": ["The parameters are for atoms at rest. Velocities are for the γ ray of 77.3 keV. The splitting has the sign of eQVzz, for the ground level's tabulated quadrupole moment Q of +547 mb (Stone, IAEA, INDC(NDS)-0833, 2021).", "At Au the isomer shift comes out as +0.06 mm/s.", "At Au the asymmetry is so near 1 that the quadrupole splitting and Vzz have no sign.", "By Löwdin's projections in the DFT code, Au's d orbitals hold 9.67 electrons, and dxy + dx²−y² − (dxz + dyz)/2 − dz² is 0.00, with z along the axis of Vzz. These counts move charge from anions to cations, so they compare only between sites with like neighbours, and to about 0.03 electron. A positive imbalance makes Vzz more positive, but uneven p orbitals, which aren't counted, often outweigh it.", "The isomer shift is against a source in Pt, from the density at the nucleus by a straight line that is fitted to the measured shifts of 12 sites. It misses those by nearly a fifth of their range, so the shift isn't given as a value."]}, "run_times": {"this_property": ["r²SCAN single point with electric field gradients (12 atoms, 936 k-points): 39 s on 16 vCPUs (Intel Xeon).", "r²SCAN single point with electric field gradients on a coarser k-mesh as a check (12 atoms, 480 k-points): 2.4 min on 4 vCPUs (Intel Xeon).", "r²SCAN single point (12 atoms, 480 k-points): 34 s on 16 vCPUs (Intel Xeon).", "Together these used 29 vCPU-minutes."]}}